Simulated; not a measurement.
{"formula": "ZrTi2Al2", "space_group": "P4/mbm", "property": "magnetic moments under pressure", "method": {"name": "r²SCAN, from cells of slightly less and more volume with the shape and atoms relaxed, at 0 K", "program": "dft", "known_error": "In our tests of r²SCAN on three strongly magnetic metals, the net moment's fall with pressure was within 12% of the measured one in two of them, but three times too small in YFe₂, and in 29 crystals whose d ln m/d ln V was 1 or more, another meta-GGA found no magnetic order in half, and typically differed by a factor of two in the rest."}, "notes": ["The remaining notes are on the crystal's structure and ground state.", "r²SCAN can give a metal moments that are too large, or that the real one lacks, and can choose the wrong order."], "structure": {"cell": {"a": 7.496, "c": 3.207}, "sites": [["Zr", "2a", 0, 0, 0], ["Ti", "4h", 0.1751, 0.6751, 0.5], ["Al", "4g", 0.3783, 0.8783, 0]], "relaxed_in": "r²SCAN", "starting_structure": "a calculated one from the Alexandria database"}, "values": {"log_moment_slope_with_log_volume": 2.61, "hydrostatic_bulk_modulus_GPa": 107}, "ground_state": {"method": "r²SCAN", "program": "dft", "energy_above_hull_meV_per_atom": 60, "magnetic_order": "antiferromagnetic"}, "notes_on_the_results": {"notes": ["With 2% less and more volume (steps of 0.02 in ln V), and the shape and atoms relaxed, in the same magnetic order, the pressure changes by +2.21 and −2.05 GPa, which is a bulk modulus of 107 GPa. Each 1% of volume changes a by 0.30% and c by 0.41%.", "The integral of the spin density's size, which is 0.62 μB per atom, changes by −5.33% when squeezed and by +5.13% when stretched, so d ln m/d ln V is 2.61."]}, "run_times": {"this_property": ["r²SCAN relaxation in a fixed cell, 5 runs (20 atoms, 250 k-points, spin-polarised): from 14 s to 62 s (both of those: 1 step) on 16 vCPUs, summing to 3.3 min."]}}